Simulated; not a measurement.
{"step": "Al(CH3CH(CH2)CH3)3* → Al(CH3CH(CH2)CH3)2* + CH3CH(CH2)CH3*", "abbreviations": {"CH3CH(CH2)CH3": "isobutyl, C4H9"}, "face": "IrAl(110)", "about": "Part of a network of reactions for the thermal atomic layer deposition of IrAl on itself. The slab was cut from the crystal at rev-vdW-DF2's lattice (a = 3.006 Å), and is 6.5 Å thick, with its lowest 50% of atoms held and Al and Ir outermost. In rev-vdW-DF2 it had the lowest surface energy, by only 1 to 3%, of 8 endings of 5 low-index faces that aren't polar, each in its smallest cell, at chemical potentials midway between those of the film's equilibria with its two neighbouring solids. In rev-vdW-DF2's tests of this slab with Cl, CO and an adatom, a finer k-mesh than the energies' moved an energy of adsorption by up to 0.04 eV (2.2%), a wider cell (where the site was the same) by 0.02 eV (1.0%), and more held layers by 0.08 eV (4.1%), where the percentages are of those energies' mean size.", "method": "Plane-wave PAW DFT in our DFT code. rev-vdW-DF2 made the structures and vibrations, from starts that learned potentials proposed, and r²SCAN+rVV10, optB88-vdW and RPBE are single points on those structures. optB88-vdW is close kin to rev-vdW-DF2, so their agreement shows little, and RPBE has no dispersion, so it binds large fragments too weakly. A star marks what is adsorbed. Each fragment is alone in its cell on a clean face, where a film that grows is crowded and rough. Energies are electronic, with no zero-point energy unless they say so. The slab is Al56Ir56, with its lowest 56 atoms held, in a cell of 1.79 nm² by 27.5 Å, with a dipole correction. Its k-mesh is 2×2 shifted for structures and 2×2 shifted for energies, which are extrapolated from a Gaussian smearing of 0.2 eV. Each energy had a search for lower electronic states. rev-vdW-DF2's also tested for a magnet, and the other methods have spin only where it found one. Wavenumbers are with the slab held still, so by the reduced mass the stretch of a bond to one of its atoms is too low, by up to about half where that atom is much the lighter. Reactants and products are each at their lowest found, and apart, from runs that aren't among those timed here. For a metal complex that any cycle doses, a whole silane, H2, O2, O3 and N2O, that is only among the forms in which it lands from the gas. Free molecules and solids were relaxed in rev-vdW-DF2 too, in cells and meshes of their own, and each method has one cutoff for them and the slab. Atoms count as bonded within 1.22 times the sum of their covalent radii plus 0.1 Å, and hollows of different stacking aren't told apart.", "search": "The learned potential PET-MAD began 18 scans and 40 guesses with the bonds half made, and refined the lowest, which it also tried at 24 other places. Another learned potential climbed from 32 copies of the lowest tops. DFT tried 3 of the lowest paths, and a lower one may exist. Moves between sites and conformers are taken to be faster than the step. One calculator jumped between all these structures, which is the likely cause of any warning on its trajectory's energy.", "known_errors": ["Against 15 barriers of small molecules on Ru, Rh, Ir and NiAl, derived from measurements (three are those of functionals that match molecular beams, one of them RPBE), the mean absolute error was 0.41 eV (46% of the mean size) in rev-vdW-DF2, 0.50 (55%) in r²SCAN+rVV10, 0.35 (39%) in optB88-vdW and 0.16 (18%) in RPBE. On average rev-vdW-DF2 put the 7 from the gas 0.56 eV (77%) too low, the 5 splittings on the surface 0.29 eV (31%) too low and the 3 recombinations 0.28 eV (22%) too high. In rev-vdW-DF2, 29 differences between them of over 0.2 eV (0.87 on average) were 58% off, and 86% had the right sign. So rev-vdW-DF2 missed our pass mark (0.2 eV and 25%, with differences under 50% off and 85% right in sign). RPBE met it. Trends between faces are barely tested. No measured case had a halogen, a precursor or a large ligand, or was on Mo or a silicide.", "In all 26 whole reactions that were checked against tabulated enthalpies (of metal halides, carbonyls and RuO₄), all four methods put the way from the gaseous precursor to the film too far uphill, by a mean 1.6 to 1.9 eV a molecule (47% to 57% of the mean size). Their spread doesn't show this error, and how it's shared among the steps is unknown.", "A random 162 steps were searched again on PET-MAD alone, about three times as hard and from another seed. In rev-vdW-DF2 its top was over 0.1 eV lower (about 14% of a typical barrier) in 24, and that much higher in 11. Only 10 of the lower ones were converged saddles that lead to the products, and those were at most 0.5 eV lower.", "As a test of the program alone, VASP made r²SCAN+rVV10 single points on the same structures for 1099 steps of smaller fragments without spin. Its barriers differed from our DFT code's by a mean 0.004 eV (0.6% of their mean size), and by at most 0.03."], "outcome": "On the lowest proposed path DFT found no saddle, and its start relaxed straight to the products. The top is no stationary point: DFT relaxed it with its reacting coordinates held where PET-MAD's path was highest, and with springs on any other bond within the adsorbate that was about to part.", "top_above_the_reactants_eV": {"r²SCAN+rVV10": -0.01, "optB88-vdW": -0.07, "RPBE": -0.25}, "top_above_the_free_molecule_eV": {"r²SCAN+rVV10": -2.1, "optB88-vdW": -1.97, "RPBE": 0.19, "signs": "differ, but only by RPBE's"}, "reaction_energy_eV": {"rev-vdW-DF2": -1.04, "r²SCAN+rVV10": -1.13, "optB88-vdW": -0.95, "RPBE": -1.08, "range": "0.18 eV, 17% of their mean size (0.18 eV without RPBE)", "signs": "agree"}, "rates": {"about": "By transition-state theory, at kT/h over the highest in free energy of the top and the two sides, with no tunnelling, diffusion or count of equivalent paths. Where two fragments meet, a constant is per site, and is to be multiplied by both coverages. The adsorbate's atoms vibrate harmonically on a rigid slab, with imaginary modes and those under 50 cm⁻¹ raised to that, which understates the entropy of what is loosely bound.", "°C": [200, 300, 400], "forward": {"rev-vdW-DF2_zero_point_change_to_the_top_eV": 0.06, "rev-vdW-DF2_prefactor_over_the_top_at_300_°C_per_s": "5.2e+12", "log10_rate_constant_per_s": {"rev-vdW-DF2": [12.7, 12.7, 12.7], "r²SCAN+rVV10": [12.2, 12.3, 12.3], "optB88-vdW": [12.8, 12.8, 12.8], "RPBE": [13.0, 13.1, 13.1], "range": [0.8, 0.8, 0.8], "range_without_RPBE": [0.6, 0.5, 0.5]}}, "backward": {"rev-vdW-DF2_zero_point_change_to_the_top_eV": 0.01, "rev-vdW-DF2_prefactor_over_the_top_at_300_°C_per_s": "1.3e+12", "log10_rate_constant_per_s": {"rev-vdW-DF2": [1.5, 3.4, 4.7], "r²SCAN+rVV10": [0.0, 2.1, 3.6], "optB88-vdW": [2.6, 4.3, 5.4], "RPBE": [1.4, 3.4, 4.8], "range": [2.6, 2.2, 1.8], "range_without_RPBE": [2.6, 2.2, 1.8]}}, "from_the_gas": {"about": "Of an ideal gas that is trapped at every collision, and then either leaves or takes this step, on 15 sites a nm².", "collisions_per_site_and_s_at_10_Pa": [5700.0, 5200.0, 4800.0], "log10_chance_per_collision": {"rev-vdW-DF2": [0.0, 0.0, 0.0], "r²SCAN+rVV10": [0.0, 0.0, 0.0], "optB88-vdW": [0.0, 0.0, 0.0], "RPBE": [-10.4, -9.7, -9.1], "range": [10.4, 9.7, 9.1], "range_without_RPBE": [0.0, 0.0, 0.0]}}}, "in_rev-vdW-DF2": {"apart": {"Al(CH3CH(CH2)CH3)3*": "Al to 1 Ir; H to 1 Ir (×2)", "Al(CH3CH(CH2)CH3)2*": "Al to 1 Ir", "CH3CH(CH2)CH3*": "C to 1 Ir"}, "along_the_path": {"top": {"eV_against_the_top_on_the_structures_mesh": 0.0, "parting_Al1–C2_Å": 2.54, "bonded": "Al to 1 Al and 1 Ir; C to 1 Al"}, "after": {"eV_against_the_top_on_the_structures_mesh": -0.01, "parting_Al1–C2_Å": 2.85, "bonded": "Al to 1 Al and 1 Ir; C to 1 Al"}}, "at_the_top": {"bonds_to_the_slab_Å": {"Al1–Ir(s)": [2.5], "Al1–Al(s)": [2.88], "C2–Al(s)": [2.11]}, "own_bonds_Å": {"Al1–C2": 2.54, "C2–C5": 1.54, "C5–H6": 1.16, "C5–C7": 1.53, "C5–C11": 1.52, "Al1–C15": 2.0, "C15–C18": 1.54, "C18–C20": 1.53, "C18–C24": 1.53, "Al1–C28": 2.01, "C28–C31": 1.52, "C31–H32": 1.16, "C31–C33": 1.53, "C31–C37": 1.52}, "bader_charge_e": 0.01, "bader_charges_e": {"Al1": 2.15, "C2": -0.69, "C5": 0.05, "C7": 0.03, "C11": 0.01, "C15": -0.66, "C18": 0.09, "C20": 0.02, "C24": 0.03, "C28": -0.63, "C31": 0.06, "C33": 0.02, "C37": 0.02}, "work_function_eV": {"clean": 5.18, "with_it": 4.72}, "d_band_centre_of_the_bonded_atoms_when_clean_eV": -1.7, "largest_move_of_a_slab_atom_Å": 0.45, "wavenumbers_cm-1": "37 42 45 48 62 67 75 84 99 107 122 127 136 147 152 168 204 232 247 250 252 255 276 282 314 333 342 361 381 383 392 412 433 513 568 577 621 634 644 792 802 809 877 878 897 925 930 931 938 941 943 970 995 1001 1032 1043 1045 1105 1119 1136 1140 1151 1153 1153 1175 1187 1210 1226 1239 1253 1295 1307 1341 1342 1344 1354 1359 1360 1366 1375 1378 1418 1421 1425 1427 1433 1437 1439 1440 1442 1447 1451 1455 2181 2195 2840 2847 2876 2876 2894 2902 2905 2912 2915 2921 2922 2925 2940 2966 2966 2981 2981 2983 2986 2987 2990 2994 2996 2997 2997"}}, "notes": ["Whatever has over nine atoms other than H is in a wider cell than the rest. Each energy is taken against its own cell's clean slab.", "Another path has a saddle in rev-vdW-DF2, at +0.17 eV from this top.", "In RPBE the reactant lies above the free molecule at this structure, so that method's rates here mean little.", "In rev-vdW-DF2, optB88-vdW, RPBE the top lies below the reactants or the products, so the barrier is only the rise to the higher of those."], "run_times": ["a search for a fragment's poses with the learned potential PET-MAD (152 atoms): 2,422 s on 16 vCPUs (Intel Xeon).", "a search for a step's saddles with the learned potential PET-MAD (152 atoms): 3,326 s on 16 vCPUs (AMD EPYC).", "rev-vdW-DF2 search for a saddle and its ends in our DFT code, with the learned potential PET-MAD choosing the steps, 2 runs (152 atoms): 1,397 to 2,936 s each on 16 vCPUs (Intel Xeon).", "rev-vdW-DF2 relaxation of a slab in our DFT code (112 atoms): 81 s on 16 vCPUs (AMD EPYC).", "rev-vdW-DF2 single point on a slab in our DFT code, with a search for lower electronic states, 3 runs (112 to 152 atoms): 55 to 534 s each on 16 vCPUs (AMD EPYC).", "r²SCAN+rVV10 single point on a slab in our DFT code, with a search for lower electronic states, 2 runs (112 to 152 atoms): 202 to 744 s each on 16 vCPUs (AMD EPYC, Intel Xeon).", "optB88-vdW single point on a slab in our DFT code, with a search for lower electronic states, 2 runs (112 to 152 atoms): 57 to 88 s each on 16 vCPUs (AMD EPYC).", "RPBE single point on a slab in our DFT code, with a search for lower electronic states, 2 runs (112 to 152 atoms): 45 to 48 s each on 16 vCPUs (AMD EPYC).", "searches for saddles and their ends with a learned potential, and not DFT (152 atoms): 23 s on one shared H100.", "rev-vdW-DF2 force constants of an adsorbate by finite differences in our DFT code, 7 runs (152 atoms): 856 to 5,296 s each on 16 vCPUs (AMD EPYC, Intel Xeon)."]}